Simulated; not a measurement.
{"formula": "NiIr2Ga3", "space_group": "P4/mmm", "property": "optical response and colour of a metal", "method": {"name": "r²SCAN", "program": "dft", "known_error": "In our tests on 21 metals, its reflectance near 633 nm missed the measured one by 4 percentage points in the median, but by 19 to 28 in copper, TiN and AuAl₂, and in an earlier test by 38 in VN."}, "notes": ["The spectrum is that of independent particles, without local fields or spin–orbit coupling. The free electrons' damping isn't calculated, but taken as 0.1 eV. The transitions between bands are smeared by 0.1 eV, and their lifetimes, which would smooth peaks and dips, are left out.", "A reflectance is a flat surface's at normal incidence, and the colour is that of its mirror reflection in daylight. They and ε are means over polarisations. The film is free-standing and has that mean ε, and the sunlight is AM1.5G. The sphere is far smaller than the wavelength, and a value for a range is a mean over photon energy.", "The lowest plasmon is taken as the first energy at which ε₁ rises through zero with an ε₂ under 2, or under 5 if that zero is sharp. The strongest peak of energy loss can lie far higher. Over 8 eV ε₁ often grazes zero, so the plasmon can be many eV wide, and another zero could have counted. Its energy hasn't been tested against measurement."], "values": {"unscreened_plasma_energy_of_free_electrons_eV": 4.89, "least_unscreened_plasma_energy_over_polarisations_eV": 4.78, "polarisation_of_plasmon_and_onset": "none, as they are those of the mean ε", "lowest_plasmon_eV": 20.32, "interband_onset_eV": null, "reflectance_percent": {"450 nm": 41, "550 nm": 45, "633 nm": 52, "650 nm": 53}, "permittivity_at_633_nm": {"ε1": -2.1, "ε2": 15}, "interband_ε2": {"0.5 eV": 41, "0.75 eV": 23, "1 eV": 42, "1.25 eV": 26, "1.5 eV": 22, "2 eV": 15, "3 eV": 12, "5 eV": 8.2}, "plasmonic_quality_−ε1/ε2_at_633_nm": 0.14, "colour_CIELAB": {"L*": 74, "a*": 4, "b*": 6, "C*": 8}, "sunlight_absorbed_by_an_opaque_piece_percent": 43, "daylight_through_a_10_nm_film_percent": 34, "width_of_hyperbolic_range_eV": 0.0, "absorption_of_a_small_sphere_in_water_um2_per_um3": {"400 to 700 nm": 18, "700 to 1350 nm": 5.5}, "mean_interband_ε2_from_800_to_2500_nm": 30}, "structure": {"cell": {"a": 2.953, "c": 9.109}, "sites": [["Ni", "1a", 0, 0, 0], ["Ir", "2g", 0, 0, 0.3274], ["Ga", "1d", 0.5, 0.5, 0.5], ["Ga", "2h", 0.5, 0.5, 0.1524]], "relaxed_in": "r²SCAN", "starting_structure": "a calculated one from the Alexandria database"}, "ground_state": {"method": "r²SCAN", "program": "dft", "energy_above_hull_meV_per_atom": 37, "magnetic_order": "none"}, "notes_on_the_results": {"notes": ["The free electrons' plasma energy is 4.89 eV (4.8 across c and 5.1 along c). The mean ε₁ first rises through zero at 0.90 eV, but with an ε₂ of 35 that is too damped to count as a plasmon. The lowest zero that is sharp, or has little loss, is the plasmon at 20.32 eV.", "Up to 8 eV, the mean ε₂ of the transitions between bands has local peaks of 43 at 1.0 eV and 14 at 6.8 eV. It is already over 1 at 0.3 eV, the lowest energy that is looked at, so no onset is given. A clear window, in which it stays under 1 just above the plasmon, is looked for only where the plasmon lies under 5 eV.", "The absorption of a small sphere of it in water has no strong, clear peak between 0.5 and 5 eV, but rises to 43 μm² per μm³ by 5 eV. The sphere's plasmon needs ε₁ near −3.5 and a small ε₂.", "From 6.83 eV to 7.10 eV, ε₁ is negative for one polarisation and positive for another, and that is the widest of several such stretches. But to count as hyperbolic it has to be larger in size than ε₂ in both, and no such range is 0.05 eV wide. Within that stretch it comes nearest at 6.95 eV, where ε is 1.1 + 14i across c and −0.90 + 12i along c."]}, "run_times": {"this_property": ["r²SCAN single point with independent-particle optics (6 atoms, 726 k-points, 363-point k-mesh for the optics, 87 bands, k·p interpolation between the k-points): 50 s on 4 vCPUs (AMD EPYC)."]}}